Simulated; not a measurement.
{"formula": "Ca2Ge2Bi", "space_group": "P4/mbm", "property": "Bader charges", "method": {"name": "r²SCAN+rVV10, with Bader's analysis of the density", "program": "our DFT code", "known_error": "In our tests on over 100 crystals, our DFT code's and VASP's mean charges of an element differed by 0.01 e in the median, and by about 0.3 e at most, in perchlorates, where our DFT code's match a calculation with all the electrons."}, "notes": ["A Bader charge is not an oxidation state: in a salt it's usually smaller, and in an alloy it also counts how the atoms share the space.", "Our own script averages the atoms' charges, and gives any maximum of the density on a bond between two like atoms of a non-metal or metalloid to those atoms.", "Electrons between the atoms, as in an electride, count as an atom's unless the density has a maximum there.", "The values leave out spin–orbit coupling."], "structure": {"cell": {"a": 7.62, "c": 4.37}, "sites": [["Ca", "4g", 0.1778, 0.6778, 0], ["Ge", "4h", 0.3853, 0.8853, 0.5], ["Bi", "2b", 0, 0, 0.5]], "relaxed_in": "r²SCAN+rVV10", "starting_structure": "a calculated one from the Alexandria database"}, "values": {"mean_charges_e": {"Ca": 1.38, "Ge": -1.13, "Bi": -0.49}, "mean_basin_volumes_Å3": {"Ca": 14.8, "Ge": 30.2, "Bi": 36.9}}, "ground_state": {"method": "r²SCAN+rVV10", "program": "our DFT code", "energy_above_hull_meV_per_atom": 50, "magnetic_order": "none"}, "run_times": {"this_property": ["Our DFT code, r²SCAN+rVV10 single point with Bader charges (10 atoms, 350 k-points): 59 s on 4 vCPUs (Intel Xeon)."]}}